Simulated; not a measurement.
{"formula": "Cs2Pb2Te2Se", "space_group": "C2/m", "property": "refractive index and optical absorption", "method": {"name": "r²SCAN+rVV10 by independent particles, moved to HSE06's gap, without excitons, local fields, phonons or spin–orbit coupling", "program": "dft", "known_error": "In our tests on 54 crystals with direct gaps over 1.2 eV, it missed the refractive index measured below the gap by 3% on average, while Abbe numbers were about a quarter too high, and absorption near the edge was often only half the measured."}, "notes": ["If p, d or f levels of Pb and Te form a band edge, spin–orbit coupling mixes them, which can brighten a weak or forbidden transition, though not one that parity forbids, and can shrink the spread between polarisations.", "The onsets share the error of HSE06's gap. In our tests on 56 compounds of Tl, Pb or Bi, HSE06 without spin–orbit coupling missed the measured gap by 0.5 eV on average, and was usually too wide.", "Coordinates of k are in the reciprocal axes of the conventional cell.", "The remaining notes are on the crystal's structure and ground state.", "Without spin–orbit coupling, the gap in r²SCAN+rVV10 of a compound of Pb, Bi or Po can be far wider than the real one, as it is in PbTe and Bi₂Te₃.", "With spin–orbit coupling a gap in r²SCAN+rVV10 is usually too narrow, so it needn't be nearer the real one than the gap without."], "caution": "Some of these results are doubtful; see the notes after them.", "values": {"refractive_index_at_long_wavelengths": 2.74, "electronic_permittivity": 7.53, "refractive_index_at_589_nm": 3.38, "refractive_index_at_589_nm_by_polarisation": {"at 45° from c": 2.8, "at 13° from a": 3.03, "along b": 4.18}, "birefringence_at_long_wavelengths": 0.393, "birefringence_at_589_nm": 1.376, "abbe_number": null, "onset_of_direct_absorption_at_1_per_μm_eV": 1.52, "onset_above_band_gap_eV": 0.51, "onset_of_direct_absorption_at_10_per_μm_eV": 2.04, "direct_absorption_at_589_nm_per_μm": 11, "efficiency_of_an_ideal_solar_cell_0.5_μm_thick_by_direct_absorption_percent": 18.1}, "structure": {"cell": {"a": 15.085, "b": 5.712, "c": 8.272, "beta": 121.92}, "sites": [["Cs", "4i", 0.45, 0, 0.6924], ["Pb", "4i", 0.2084, 0, 0.1061], ["Te", "4i", 0.1863, 0, 0.7163], ["Se", "2a", 0, 0, 0]], "relaxed_in": "r²SCAN+rVV10", "starting_structure": "a calculated one from the Alexandria database"}, "ground_state": {"method": "r²SCAN+rVV10", "program": "dft", "energy_above_hull_meV_per_atom": 55, "magnetic_order": "none"}, "notes_on_the_results": {"notes": ["Every transition is moved up by 0.24 eV, which makes the least direct gap 1.49 eV, as in HSE06. The band gap in HSE06 is 1.01 eV, and without phonons nothing is absorbed between the two.", "The transition across r²SCAN+rVV10's least direct gap, at a point near k = (1, 0.4, −0.5), is weak: its Kane energy 2|p|²/m is 0.59 eV, as a mean over polarisations. The first transition at that point whose mean Kane energy is 1 eV or more lies 0.64 eV higher.", "Some polarisation reaches 1 per μm at 1.49 eV, and at 1.75 eV all of them do, a spread of 0.26 eV. The first polarisation lies at 25° from c and the last along b, 90° apart.", "Up to 8 eV, the mean ε₂, smoothed by 0.1 eV, has peaks of 8.1 at 2.8 eV and 11 at 4.2 eV.", "Light of 589 nm lies above the direct gap, so the index there is the real part of a complex one, which we haven't tested and which can change fast with the wavelength. The mean index doesn't rise from 656 nm to 486, where it is 3.34 and 3.29, so it has no Abbe number.", "Sunlight (AM1.5G) offers 47.8 mA/cm² above the band gap of 1.01 eV, of which a film 500 nm thick on a mirror, with no reflection at its front, absorbs 27.9 by direct transitions. With only the radiative loss of a perfect absorber with that gap, a film's efficiency would be 18.1%. With so indirect a gap a real film also absorbs with a phonon's help, as silicon does, and could be far more efficient.", "Spin–orbit coupling, which is left out, narrows the least direct gap by 0.35 eV, and may move the onsets by as much. A solar cell's efficiency could be far from this one."]}, "run_times": {"this_property": ["HSE06 single point with band energies (7 atoms, 60 k-points, bands at 8 k-points): 30 s on 16 vCPUs (Intel Xeon).", "r²SCAN+rVV10 single point with independent-particle optics (7 atoms, 120 k-points, 60-point k-mesh for the optics, 98 bands, k·p interpolation between the k-points): 36 s on 4 vCPUs (AMD EPYC).", "r²SCAN+rVV10 single point with independent-particle optics (7 atoms, 120 k-points, 1 k-point for the optics, 14 empty bands): 27 s on 4 vCPUs (AMD EPYC).", "Together these used 12 vCPU-minutes."]}}